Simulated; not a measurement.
{"title": "Selective deposition: MoCl₅ [molybdenum pentachloride] on a layer of the inhibitor hexyne [3-hexyne] on wurtzite CoO(0001) with 5.7 bridging OH per nm² (a model of cobalt's native oxide)", "layer": {"each_molecule_binds_by": "hexyne + H* → C₆H₁₁*", "molecules_in_the_full_cell": 4, "molecules_per_nm2": 2.8, "note": "The layer is taken as given here, whether or not it would form and last at a process's temperature."}, "notation": "A star marks what is bound to the surface, and an inhibitor's group is written as its formula in square brackets.", "series": [{"series": "Selective deposition: MoCl₅ [molybdenum pentachloride] on a layer of hexyne [3-hexyne] on each surface", "what_changes": "the surface"}, {"series": "Selective deposition: each precursor on a layer of hexyne [3-hexyne] on wurtzite CoO(0001) with 5.7 bridging OH per nm² (a model of cobalt's native oxide)", "what_changes": "the precursor"}, {"series": "Selective deposition: MoCl₅ [molybdenum pentachloride] on a layer of each inhibitor on wurtzite CoO(0001) with 5.7 bridging OH per nm² (a model of cobalt's native oxide)", "what_changes": "the inhibitor"}], "method": {"slab": "The slab was cut from the bulk crystal, with 3 bilayers, an OH across each pair of top Co, and H on half of its back's O, so that every Co is Co(II) with four bonds. The whole slab was relaxed, and its lowest bilayer then held. An anneal with a learned potential moved half of the OH to other pairs, which r²SCAN+rVV10 found lower. Its moments are opposed, in the lowest collinear order that a search found, and its lattice is kept hexagonal. Learned potentials proposed the layer's packing. For this record DFT relaxed all but the 40 held atoms of the slab's 184 (Co₄₈C₂₄H₅₆O₅₆), in a periodic cell of 12.74 by 12.74 Å at 120° (1.40 nm²) that is 30 Å high. Those atoms and that height are the full layer's.", "dft": "Plane-wave PAW DFT, with a cutoff of 540 eV (around which the plane waves fade out), the Γ point alone, Gaussian smearing of 0.01 eV and a dipole correction. Each gas is one molecule in a box, at the same cutoff. Structures were converged on r²SCAN+rVV10's own forces, to 0.05 eV/Å, or at worst 0.1, unless a doubt says otherwise, by our optimiser, in which a learned potential only chooses the next point. Each energy is then a single point with a search for lower electronic states, magnetic ones included. That search keeps the slab's magnetic order. The values in HSE06-D3(BJ), optB88-vdW and rev-vdW-DF2 are such single points on r²SCAN+rVV10's structures, and not those methods' own minima or saddles.", "search": "The structures were proposed by the potential PET-MAD (PET-MAD-S 1.6, learned from r²SCAN without spin), with D3(BJ) added. For binding, the whole precursor was dropped on the layer from up to 30 starts, and the lowest were briefly annealed with the layer. A reaction's own start counts as bound too, unless the potential's way in to it has a hump that would hinder it. A lower start behind such a hump is noted, or listed as a reaction if it binds by over 1.8 eV. Each search's energies count from the lowest, in DFT, of a few forms of the layer alone, among them any lower one that it had itself made. These reactions were searched, unless a note says otherwise: the sort that is fastest on the clean face and up to two others, at the roomiest places that the layer leaves, and the likeliest of a few sorts of attack on the inhibitor. For each, the precursor was lowered into the layer from up to 30 starts, held with its bonds half made, and annealed. The lowest structures were climbed to saddles, or scanned along those bonds. Where the top was low, the precursor was also drawn back out by stages, to look for a higher point on its way in. DFT then converged the best path's top and its products, but didn't follow the path between them. A saddle has a negative curvature in DFT along the reacting bonds, and may have soft unstable motions besides. Where none was reached, the top is a structure that springs held, without the springs' energy, which can lie above or below the true saddle. Where the way in has a top too, the values are for the one whose free energy at 500 K is estimated to be higher, and each rate takes whichever is higher by its own method and temperature. One search or more was repeated with springs that keep the face's reacting atoms or the attacked inhibitor in place, as its first path had strayed. That can also bar a real path, such as one that pulls an atom out of the face. A second learned potential also annealed some of the best structures, and its structure is used where DFT found that clearly lower. A lower pose or path, or another reaction altogether, may exist.", "warnings": "The optimiser's points go through the program's interface for dynamics, which can warn of a trajectory's energy whenever the search jumps to an unrelated structure. A real change of electronic state at a given structure shows against its single point, and is then listed as a doubt.", "states": "All of these are r²SCAN+rVV10's, unless a key names another method. An atom's number is its place in the cell, and a bonded neighbour is any atom within about 1.3 times the sum of the covalent radii, which at a saddle can be a mere contact. Energies count from the surface before the step, with any arriving gas far away. Atoms' moments are Hirshfeld's. A slab's gap and edges are those of the whole thin slab at its k-points, surface states and underside included, so they aren't the material's own. The dipole is the whole cell's, and is positive where its positive end is on top. The room above a site is the mean distance to the inhibitors' nearest heavy atom from points 1.5, 3 and 4.5 Å above it, each counted up to 6 Å. Positions are those of the precursor and the atoms that hold it, with the vacuum along +z.", "rates": "Rates are by transition-state theory, from each named method's energies on r²SCAN+rVV10's structures, with a value for each temperature. The spread is the range of the methods' logarithms. rev-vdW-DF2 and optB88-vdW are close kin, so their agreement shows little. Gases are ideal, with their translation, rigid rotation, symmetry number and spin. Vibrations from the clean face are r²SCAN+rVV10's harmonic ones for the same sort of state without the inhibitor, so they leave out any entropy that crowding takes. Estimated vibrations come from a rule of ours, which turns a gas's rigid motions into soft vibrations and is fitted to calculated ones, so their prefactors are only typical ones. On 919 calculated states, most of them outside that fit, it misses the free energy's thermal part by 12% on average (about 13-fold in a rate at 280 °C), and by far more with bulky ligands, so it's shifted to match a like calculated state where there is one. Every site is taken to cover 0.2 nm², to match the calculated one, to ignore its neighbours and to trap each molecule that strikes it while it's empty. Desorption follows from that by detailed balance. “At once” marks a constant over kT/h, about 10¹³ s⁻¹, where this theory fails and no spread is given. A reaction's rate is how fast an unreacted site is converted for good, if that were its only reaction. A product can fall back until its by-product leaves, or until a further step uses it up, which is assumed to take a second. Only the time that a site spends unreacted is counted, so a rate can exceed that step's. The rate includes the wait for a molecule, so it can't exceed the collisions, and methods that all reach that limit may still differ on the barrier. Tunnelling, other conformers and a weakly bound molecule's free gliding are left out, so the spread isn't the whole error. These are single steps on an ideal face, and not rates of growth."}, "known_errors": ["This method's transition states missed our check against measurements: r²SCAN+rVV10 put 18 of 19, mostly of small molecules on silicon and metals, lower against the gas than experiments do, and was off by 0.38 eV on average (76% of their mean size, or 3.7 decades in a rate at 250 °C), and rev-vdW-DF2 by 0.30 eV (59%). A second check judged r²SCAN+rVV10's mean errors by pass marks that we fixed beforehand. Its measurements are mostly of small molecules, and its desorptions mostly of weakly bound ones, near 200 K. The 55 free-energy barriers to desorption from metals were 22% off, mostly too high, which passes, but is no better than guessing one value for all (rev-vdW-DF2 was 30% off, mostly too low, and misses). Without Au and Ag r²SCAN+rVV10's error is 32%, which would miss. The 31 on bare oxides and graphite were 18% off, which passes (rev-vdW-DF2 was 29% off, and misses). The 20 prefactors of desorption were 1.5 decades off, mostly too high, which only just passes, but is no better than guessing one value for all. The 16 free-energy barriers to a first reaction on metals were 26% off, mostly too low, which misses (rev-vdW-DF2 was 26% off, mostly too low, and misses). The 14 free-energy barriers to a layer's decomposition on metals were 51% off, mostly too high, which misses, and is no better than guessing one value for all (rev-vdW-DF2 was 50% off, and misses). The worst was four times too high, in a perfect layer that left its fragments no free site, and 3 more layers gave no value. The 10 chances that a precursor reacts at a collision were 4.2 decades off, too high in 8, which misses, and is no better than guessing one value for all (rev-vdW-DF2 was 4.0 decades off, too high in 8, and misses). About half of those references are our estimates from the dose that saturates a face, whereas the calculation is for its best site. The 12 chances that H₂ or CH₄ reacts at a collision with a metal were 1.6 decades off, too high in 12, which passes (rev-vdW-DF2 was 1.0 decades off, too high in 10, and passes). The 43 full layers' densities were 27% off, which misses. On metals the outcome was right for 42 of 43 molecules that react on heating, and 18 of 27 that leave whole, which misses. Another 5 of its slowest cases hadn't ended. No rate was checked for a precursor of Mo, Ru or Hf, on a native oxide, or for any precursor on a layer.", "The layer is one packing in a small periodic cell, on an ideal slab, and a missing molecule repeats in every cell. A real layer has a range of gaps, and boundaries and dirt, and can spread aside to make room. A co-reactant can also change it, as by hydrolysing a silane's remaining ligands. So these numbers don't say whether a real film grows. No barrier in a layer has been checked against a measurement.", "Forty cases on layers were searched again, from another seed and with twice the effort. In r²SCAN+rVV10, 76 bound states moved by 0.06 eV on average (5% of the binding), and three were lower by 0.2 to 0.9 eV. 126 reactions' tops moved by 0.15 eV (13% of their mean distance from the gas's level): 12 were lower by 0.2 to 1.3 eV, and 14 higher by 0.2 to 1.0. So the fastest rate at 250 °C moved over a hundredfold on 17 of 75 faces. Both searches share their potentials and their rules for sites, and can miss the same path.", "Outside the rates, energies are electronic ones, extrapolated to no smearing, with no zero-point, thermal or entropy terms and no spin–orbit coupling. They hold for this slab and coverage, and the slab's size wasn't varied for this case.", "These are calculated steps on ideal slabs, and no forecast of whether or where a film grows, even where the methods agree. A rule that we built on such steps called 22 of 50 published cases of selective deposition rightly (44%), where always saying “no selectivity” gets 25.", "On the cobalt oxide, rev-vdW-DF2 and optB88-vdW nearly close the slab's gap (to 0.1 and 0.2 eV, against 0.9 in r²SCAN+rVV10 and 2.6 in HSE06-D3(BJ)), so their values there deserve less trust. For two layers' loss by heat they put the products 0.4 to 1.1 eV (18 to 36%) below r²SCAN+rVV10's, where HSE06-D3(BJ) put them 0.3 eV above."], "doubts": ["A real native oxide is disordered, has the metal beneath it, and is closer to Co(OH)₂ and rock-salt CoO, whose Co has six bonds. Wurtzite stands in for those because a rock-salt slab had several orbital states within about 0.1 eV, between which repeated runs differed. No Hubbard U is applied to Co."], "on_the_full_layer": {"the_layer_alone": {"room_above_the_roomiest_site_Å": 2.6, "moments_muB": {"cell": 0.0, "Co88": 2.59, "Co85": -2.58, "Co87": -2.55, "Co86": 2.53}, "gap_eV": {"r²SCAN+rVV10": 0.93, "HSE06-D3(BJ)": 2.63}, "band_edges_from_the_vacuum_eV": {"r²SCAN+rVV10": {"highest_filled": -3.86, "lowest_empty": -2.93}, "HSE06-D3(BJ)": {"highest_filled": -4.94, "lowest_empty": -2.31}}, "dipole_e_Å": -0.47}, "binding": {"doubts": ["Some of these results are doubtful; see the notes after them."], "value": {"quantity": "adsorption energy of the whole precursor, which is negative where it binds", "eV": {"r²SCAN+rVV10": -1.14, "HSE06-D3(BJ)": -0.6, "optB88-vdW": -1.25, "rev-vdW-DF2": -1.04}, "agreement": "The slab's 4 methods with dispersion agree on the sign, and span 0.65 eV, or 57% of r²SCAN+rVV10's value."}, "held_by": "the charge that it has traded with the surface, with no bond or hydrogen bond, going by distances", "shortest_distances_Å": {"its Cl to an inhibitor's H": 2.63}, "height_of_its_Mo_above_the_undisturbed_layer's_highest_heavy_atom_Å": 1.9, "bader_charge_of_the_bound_molecule_e": -0.56, "notes": ["HSE06-D3(BJ)'s values are less sure, since the program warned of the bound precursor (gap may close, unstable filling)."], "notes_on_the_results": {"doubts": ["The bound precursor is partly or wholly an ion, with no bond to the face or the layer. Such ions repel, so this binding holds only for about one to a cell, and doesn't show that they would fill the sites."]}}, "reactions": [{"sort": "scission of its Mo–Cl bond", "equation": "MoCl₅ → MoCl₄* + Cl*"}, {"sort": "an attack across the C–O bond that anchors the inhibitor", "equation": "O–[C₆H₁₁]* + MoCl₅ → O–MoCl₄* + [C₆H₁₁]Cl*"}], "rates": {"celsius": [250, 400, 550], "gas_pressure_Pa": 10, "log10_collisions_with_a_site_per_second": [4.1, 4.1, 4.0], "the_whole_molecule": {"vibrations": "estimated", "entropy_of_adsorption_J_per_mol_K_at_400_C_and_1_bar": -166, "desorption": {"log10_prefactor_per_second_at_400_C": 16.5, "arrhenius_activation_energy_eV_at_400_C": {"r²SCAN+rVV10": 0.99, "rev-vdW-DF2": 0.89, "optB88-vdW": 1.1, "HSE06-D3(BJ)": 0.46}, "log10_rate_constant_per_second": {"r²SCAN+rVV10": [6.9, 9.1, 10.4], "rev-vdW-DF2": [7.9, 9.9, 11.1], "optB88-vdW": [5.9, 8.3, 9.8], "HSE06-D3(BJ)": [12.1, 13.1, "at once"], "spread": [6.2, 4.8, null]}}, "log10_share_of_sites_taken_if_it_did_not_react": {"r²SCAN+rVV10": [-2.8, -5.0, -6.4], "rev-vdW-DF2": [-3.8, -5.8, -7.0], "optB88-vdW": [-1.7, -4.2, -5.7], "HSE06-D3(BJ)": [-8.0, -9.0, -9.7], "spread": [6.3, 4.8, 4.0]}}, "reactions": [{"equation": "MoCl₅ → MoCl₄* + Cl*"}, {"equation": "O–[C₆H₁₁]* + MoCl₅ → O–MoCl₄* + [C₆H₁₁]Cl*, where the inhibitor's group is in square brackets", "vibrations": "estimated", "over_its_transition_state_from_the_bound_molecule": {"log10_prefactor_per_second_at_400_C": 12.4, "log10_rate_constant_per_second": {"r²SCAN+rVV10": [-14.0, -8.1, -4.4], "rev-vdW-DF2": [-13.1, -7.4, -3.8], "optB88-vdW": [-13.3, -7.6, -3.9], "HSE06-D3(BJ)": [-9.3, -4.4, -1.4], "spread": [4.7, 3.7, 3.0]}}, "log10_rate_per_site_per_second_if_it_were_the_only_reaction": {"r²SCAN+rVV10": [-16.8, -13.1, -10.8], "rev-vdW-DF2": [-16.9, -13.2, -10.8], "optB88-vdW": [-15.1, -11.8, -9.7], "HSE06-D3(BJ)": [-17.2, -13.5, -11.1], "spread": [2.1, 1.7, 1.4]}}]}}, "on_the_layer_with_one_molecule_missing": {"the_layer_alone": {"room_above_the_roomiest_site_Å": 4.3, "moments_muB": {"cell": 0.0, "Co87": -2.61, "Co86": 2.61, "Co88": 2.6, "Co85": -2.6}, "gap_eV": {"r²SCAN+rVV10": 1.01, "HSE06-D3(BJ)": 2.69}, "band_edges_from_the_vacuum_eV": {"r²SCAN+rVV10": {"highest_filled": -3.72, "lowest_empty": -2.72}, "HSE06-D3(BJ)": {"highest_filled": -4.77, "lowest_empty": -2.08}}, "dipole_e_Å": -0.33}, "binding": {"value": {"quantity": "adsorption energy of the whole precursor, which is negative where it binds", "eV": {"r²SCAN+rVV10": -3.13, "HSE06-D3(BJ)": -2.5, "optB88-vdW": -2.81, "rev-vdW-DF2": -2.51}, "agreement": "The slab's 4 methods with dispersion agree on the sign, and span 0.63 eV, or 20% of r²SCAN+rVV10's value."}, "held_by": "bonding of its Mo to the face's O, bonding of its Cl to the face's Co and hydrogen bonding of its Cl to the face's H", "shortest_distances_Å": {"its Cl to the face's Co": 2.46, "its Mo to the face's O": 2.08}, "height_of_its_Mo_above_the_undisturbed_layer's_highest_heavy_atom_Å": -2.0, "bader_charge_of_the_bound_molecule_e": -1.0, "changes_among_the_surface's_own_bonds": "Co82–O107 parted"}, "reactions": [{"sort": "scission of its Mo–Cl bond", "equation": "MoCl₅ → MoCl₄* + Cl*"}, {"sort": "an attack across the C–O bond that anchors the inhibitor", "equation": "O–[C₆H₁₁]* + MoCl₅ → O–MoCl₄* + [C₆H₁₁]Cl*", "outcome": "DFT converged a saddle. On the way in between the inhibitors, the potential found no hump that lay above both its own top of the reaction and a level 1.1 eV under the gas.", "doubts": ["Some of these results are doubtful; see the notes after them."], "values": [{"quantity": "energy of the saddle, from the layer and the gas apart", "eV": {"r²SCAN+rVV10": -0.45, "HSE06-D3(BJ)": 0.58, "optB88-vdW": -0.54, "rev-vdW-DF2": -0.29}, "agreement": "The slab's 4 methods with dispersion disagree on the sign, and span 1.12 eV, or 249% of r²SCAN+rVV10's value."}, {"quantity": "barrier, from the bound precursor to the saddle", "eV": {"r²SCAN+rVV10": 2.68, "HSE06-D3(BJ)": 3.09, "optB88-vdW": 2.27, "rev-vdW-DF2": 2.23}, "agreement": "The slab's 4 methods with dispersion span 0.86 eV, or 32% of r²SCAN+rVV10's value."}, {"quantity": "reaction energy with all the products on the surface, from the layer and the gas apart", "eV": {"r²SCAN+rVV10": -2.77, "HSE06-D3(BJ)": -2.61, "optB88-vdW": -2.87, "rev-vdW-DF2": -2.54}, "agreement": "The slab's 4 methods with dispersion agree on the sign, and span 0.33 eV, or 12% of r²SCAN+rVV10's value."}], "states": [{"state": "the reaction's top", "energy_eV": -0.45, "lengths_Å": {"C122–Cl170": 1.9, "Mo169–O114": 1.94, "C122–O114": 1.92, "Mo169–Cl170": 2.61}, "height_of_its_Mo_above_the_undisturbed_layer's_highest_heavy_atom_Å": -1.6, "other_changes_among_the_surface's_own_bonds": "Co82–O107 parted", "bonded_neighbours_Å": {"O114": "Mo169 1.94, Co94 2.00", "C122": "C121 1.42, C123 1.49, Cl170 1.90", "Mo169": "O114 1.94, Cl174 2.32, Cl171 2.32, Cl173 2.33, Cl170 2.61, Cl172 2.67", "Cl170": "C122 1.90, Mo169 2.61"}, "bader_charges_e": {"O114": -1.01, "C122": 0.15, "Mo169": 1.95, "Cl170": -0.3}, "moments_muB": {"cell": 1.0, "Co85": -2.62, "Co87": -2.61, "Co88": 2.61, "Co86": 2.58}, "gap_eV": {"r²SCAN+rVV10": 0.04, "HSE06-D3(BJ)": 0.3}, "dipole_e_Å": -1.31}, {"state": "the products on the surface", "energy_eV": -2.77, "lengths_Å": {"C122–Cl170": 1.8, "Mo169–O114": 1.73, "C122–O114": 4.67, "Mo169–Cl170": 4.32}, "height_of_its_Mo_above_the_undisturbed_layer's_highest_heavy_atom_Å": -1.9, "other_changes_among_the_surface's_own_bonds": "Co82–O107 parted", "bonded_neighbours_Å": {"O114": "Mo169 1.73, Co94 1.98", "C122": "C121 1.32, C123 1.49, Cl170 1.80", "Mo169": "O114 1.73, Cl174 2.29, Cl171 2.32, Cl173 2.33, Cl172 2.54", "Cl170": "C122 1.80, Co90 2.39"}, "bader_charges_e": {"O114": -0.95, "C122": -0.02, "Mo169": 2.08, "Cl170": -0.34}, "moments_muB": {"cell": 1.0, "Co88": 2.61, "Co85": -2.6, "Co87": -2.59, "Co86": 2.59}, "gap_eV": {"r²SCAN+rVV10": 0.04, "HSE06-D3(BJ)": 0.5}, "dipole_e_Å": -0.97}], "notes_on_the_results": {"doubts": ["Its saddle wasn't followed down to the reactants and the products.", "In r²SCAN+rVV10 the precursor's Mo has a moment of 1.6 in the reaction's top, against 0.8 in the gas, and the cell's gap has closed. So it has probably traded an electron with the face, which semilocal functionals make too easy.", "Bonds that the equation doesn't show have changed in the products on the surface (Co90–C121 parted), and its energy includes that."]}}], "rates": {"celsius": [250, 400, 550], "gas_pressure_Pa": 10, "log10_collisions_with_a_site_per_second": [4.1, 4.1, 4.0], "the_whole_molecule": {"vibrations": "estimated", "entropy_of_adsorption_J_per_mol_K_at_400_C_and_1_bar": -181, "desorption": {"log10_prefactor_per_second_at_400_C": 17.3, "arrhenius_activation_energy_eV_at_400_C": {"r²SCAN+rVV10": 3.04, "rev-vdW-DF2": 2.42, "optB88-vdW": 2.72, "HSE06-D3(BJ)": 2.42}, "log10_rate_constant_per_second": {"r²SCAN+rVV10": [-12.0, -5.4, -1.3], "rev-vdW-DF2": [-6.0, -0.8, 2.5], "optB88-vdW": [-8.9, -3.0, 0.7], "HSE06-D3(BJ)": [-6.0, -0.8, 2.5], "spread": [6.0, 4.6, 3.8]}}, "log10_share_of_sites_taken_if_it_did_not_react": {"r²SCAN+rVV10": [0.0, 0.0, 0.0], "rev-vdW-DF2": [0.0, 0.0, 0.0], "optB88-vdW": [0.0, 0.0, 0.0], "HSE06-D3(BJ)": [0.0, 0.0, 0.0], "spread": [0.0, 0.0, 0.0]}}, "reactions": [{"equation": "MoCl₅ → MoCl₄* + Cl*"}, {"equation": "O–[C₆H₁₁]* + MoCl₅ → O–MoCl₄* + [C₆H₁₁]Cl*, where the inhibitor's group is in square brackets", "vibrations": "estimated", "over_its_transition_state_from_the_bound_molecule": {"log10_prefactor_per_second_at_400_C": 13.2, "log10_rate_constant_per_second": {"r²SCAN+rVV10": [-13.2, -7.3, -3.5], "rev-vdW-DF2": [-8.8, -3.9, -0.8], "optB88-vdW": [-9.2, -4.2, -1.0], "HSE06-D3(BJ)": [-17.1, -10.3, -6.0], "spread": [8.3, 6.4, 5.2]}}, "log10_rate_per_site_per_second_if_it_were_the_only_reaction": {"r²SCAN+rVV10": [-13.2, -7.3, -3.6], "rev-vdW-DF2": [-8.8, -3.9, -0.9], "optB88-vdW": [-9.2, -4.2, -1.0], "HSE06-D3(BJ)": [-17.1, -10.3, -6.0], "spread": [8.3, 6.4, 5.1]}}]}}, "run_times": ["annealing of the layer with the learned potential PET-MAD and D3(BJ), 2 runs (168 to 184 atoms): 1,027 to 1,670 s each on 16 vCPUs (AMD EPYC).", "search for the precursor's poses on the layer with the learned potential PET-MAD and D3(BJ), 2 runs (174 to 190 atoms): 1,012 to 1,256 s each on 16 vCPUs (AMD EPYC).", "search for the precursor's reaction in the layer with the learned potential PET-MAD and D3(BJ), 6 runs (174 to 190 atoms): 2,513 to 5,723 s each on 16 vCPUs (AMD EPYC, Intel Xeon).", "r²SCAN+rVV10 relaxation of a molecule in the DFT code, with the learned potential PET-MAD choosing the steps (6 atoms): 104 s on 8 vCPUs (AMD EPYC).", "r²SCAN+rVV10 single point of a molecule in the DFT code, with a search for lower electronic states (6 atoms): 59 s on 8 vCPUs (AMD EPYC).", "r²SCAN+rVV10 relaxation, with the learned potential PET-MAD, given Zn for Co, choosing the steps, 20 runs (168 to 190 atoms): 387 to 3,730 s each on 16 vCPUs (AMD EPYC, Intel Xeon).", "anneals by molecular dynamics, and relaxations with a learned potential, and not DFT, 8 runs (174 to 190 atoms): 72 to 232 s each on one shared H100.", "r²SCAN+rVV10 single point, with a search for lower electronic states, 12 runs (168 to 190 atoms): 400 to 1,425 s each on 16 vCPUs (AMD EPYC, Intel Xeon).", "r²SCAN+rVV10 search for a saddle in the DFT code, with the learned potential PET-MAD, given Zn for Co, choosing the steps, 7 runs (174 to 190 atoms): 463 to 5,383 s each on 16 vCPUs (AMD EPYC, Intel Xeon).", "rev-vdW-DF2 single point, with a search for lower electronic states, 2 runs (168 to 184 atoms): 180 to 383 s each on 16 vCPUs (AMD EPYC, Intel Xeon).", "optB88-vdW single point, with a search for lower electronic states, 2 runs (168 to 184 atoms): 529 to 722 s each on 16 vCPUs (Intel Xeon).", "HSE06-D3(BJ) single point, with a search for lower electronic states, 2 runs (168 to 184 atoms): 2,381 to 4,462 s each on 16 vCPUs (AMD EPYC, Intel Xeon).", "rev-vdW-DF2 single point of a molecule in the DFT code, with a search for lower electronic states (6 atoms): 35 s on 8 vCPUs (AMD EPYC).", "optB88-vdW single point of a molecule in the DFT code, with a search for lower electronic states (6 atoms): 36 s on 8 vCPUs (AMD EPYC).", "HSE06-D3(BJ) single point of a molecule in the DFT code, with a search for lower electronic states (6 atoms): 16 s on one H200.", "rev-vdW-DF2 single points on 5 structures in the DFT code, with a search for lower electronic states, 2 runs (174 to 190 atoms): 1,466 to 5,115 s each on 16 vCPUs (AMD EPYC, Intel Xeon).", "optB88-vdW single points on 5 structures in the DFT code, with a search for lower electronic states, 2 runs (174 to 190 atoms): 3,386 to 3,927 s each on 16 vCPUs (Intel Xeon).", "HSE06-D3(BJ) single points on 5 structures in the DFT code, with a search for lower electronic states, 2 runs (174 to 190 atoms): 24,808 to 41,103 s each on 16 vCPUs (Intel Xeon)."]}